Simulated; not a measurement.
{"formula": "Y2MgCu3Ge4", "space_group": "P-4m2", "property": "plasma frequency and Fermi velocity", "method": {"name": "r²SCAN", "program": "The DFT code and BoltzTraP2 26.3.1", "known_error": "In our tests on 28 metals, its plasma frequencies missed the measured ones by 13% in the median and were mostly too high, most of all in the magnets Fe and FeSn, at 1.7 and 2.6 times the measured."}, "notes": ["BoltzTraP2 interpolated the bands from 765 irreducible k-points. The sums over the Fermi surface are at 300 K, without spin–orbit coupling. The plasma frequency is Drude's, unscreened. All electrons are taken to have one mean free path λ, which isn't calculated. Correlations that make electrons heavier are left out."], "values": {"plasma_frequency_eV": 4.2, "rms_fermi_velocity_1e5_m_per_s": 7.06, "resistivity_times_mean_free_path_1e-16_ohm_m2": 21.5, "lowest_plasma_frequency_eV": 2.14, "highest_plasma_frequency_eV": 4.91, "resistivity_times_mean_free_path_along_best_axis_1e-16_ohm_m2": 16.3, "resistivity_times_mean_free_path_along_worst_axis_1e-16_ohm_m2": 59.1}, "structure": {"cell": {"a": 4.068, "c": 10.688}, "sites": [["Y", "2g", 0, 0.5, 0.2595], ["Mg", "1a", 0, 0, 0], ["Cu", "1b", 0.5, 0.5, 0], ["Cu", "2g", 0, 0.5, 0.6307], ["Ge", "1c", 0.5, 0.5, 0.5], ["Ge", "1d", 0, 0, 0.5], ["Ge", "2g", 0, 0.5, 0.85]], "relaxed_in": "r²SCAN", "starting_structure": "a calculated one from the Alexandria database"}, "ground_state": {"method": "r²SCAN", "program": "dft", "energy_above_hull_meV_per_atom": 65, "magnetic_order": "none"}, "notes_on_the_results": {"notes": ["The plasma frequency is 4.91 eV in the ab plane and 2.14 along c, with a root mean square of 4.20. On their own k-mesh, these sums have 0.24 states per eV and atom at the Fermi level.", "The resistivity times λ is 16.3 × 10⁻¹⁶ Ω m² in the ab plane and 59.1 along c, with a harmonic mean of 21.5."]}, "run_times": {"this_property": ["r²SCAN single point with band energies (10 atoms, 256 k-points, bands at 50 k-points): 23 s on 4 vCPUs (AMD EPYC).", "r²SCAN single point with band energies, 6 runs (10 atoms, 256 k-points): from 14 s (bands at 126 k-points) to 29 s (bands at 765 k-points) on 16 vCPUs (AMD EPYC), summing to 2.1 min.", "BoltzTraP2, band interpolation and Boltzmann transport, 4 runs (10 atoms): from 4 s (4 bands, 50 irreducible k-points) to 7 s (5 bands, 765 irreducible k-points) on 4 vCPUs (AMD EPYC), summing to 20 s.", "Together these used 37 vCPU-minutes."]}}